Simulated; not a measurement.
{"formula": "BaPt2BiSb", "space_group": "P2_1/m", "property": "optical response and colour of a metal", "method": {"name": "r²SCAN+rVV10", "program": "dft", "known_error": "In our tests on 21 metals, its reflectance near 633 nm missed the measured one by 4 percentage points in the median, but by 19 to 28 in copper, TiN and AuAl₂, and in an earlier test by 38 in VN."}, "notes": ["The spectrum is that of independent particles, without local fields or spin–orbit coupling. The free electrons' damping isn't calculated, but taken as 0.1 eV. The transitions between bands are smeared by 0.1 eV, and their lifetimes, which would smooth peaks and dips, are left out.", "A reflectance is a flat surface's at normal incidence, and the colour is that of its mirror reflection in daylight. They and ε are means over polarisations. The film is free-standing and has that mean ε, and the sunlight is AM1.5G. The sphere is far smaller than the wavelength, and a value for a range is a mean over photon energy. The dip is the lowest clear local minimum from 390 to 750 nm, and its place is only rough.", "The lowest plasmon is taken as the first energy at which ε₁ rises through zero with an ε₂ under 2, or under 5 if that zero is sharp. The strongest peak of energy loss can lie far higher. Over 8 eV ε₁ often grazes zero, so the plasmon can be many eV wide, and another zero could have counted. Its energy hasn't been tested against measurement."], "values": {"unscreened_plasma_energy_of_free_electrons_eV": 3.94, "least_unscreened_plasma_energy_over_polarisations_eV": 2.66, "polarisation_of_plasmon_and_onset": "in the direction in which the crystal conducts best", "lowest_plasmon_eV": 11.94, "interband_onset_eV": null, "reflectance_percent": {"450 nm": 37, "550 nm": 44, "633 nm": 52, "650 nm": 53}, "permittivity_at_633_nm": {"ε1": -3.3, "ε2": 12}, "dip_in_reflectance": {"wavelength_nm": 480, "reflectance_percent": 35}, "interband_ε2": {"0.5 eV": 64, "0.75 eV": 39, "1 eV": 26, "1.25 eV": 21, "1.5 eV": 17, "2 eV": 11, "3 eV": 9.9, "5 eV": 8.6}, "plasmonic_quality_−ε1/ε2_at_633_nm": 0.28, "colour_CIELAB": {"L*": 72, "a*": 6, "b*": 9, "C*": 11}, "sunlight_absorbed_by_an_opaque_piece_percent": 44, "daylight_through_a_10_nm_film_percent": 42, "width_of_hyperbolic_range_eV": 0.0, "absorption_of_a_small_sphere_in_water_um2_per_um3": {"400 to 700 nm": 22, "700 to 1350 nm": 7.1}, "mean_interband_ε2_from_800_to_2500_nm": 30}, "structure": {"cell": {"a": 4.865, "b": 4.768, "c": 10.719, "beta": 91.56}, "sites": [["Ba", "2e", 0.244, 0.25, 0.2397], ["Pt", "2e", 0.2527, 0.25, 0.6379], ["Pt", "2e", 0.8073, 0.25, 0.0015], ["Bi", "2e", 0.7493, 0.25, 0.5008], ["Sb", "2e", 0.291, 0.25, 0.8849]], "relaxed_in": "r²SCAN+rVV10", "starting_structure": "a calculated one from the Open Quantum Materials Database"}, "ground_state": {"method": "r²SCAN+rVV10", "program": "dft", "energy_above_hull_meV_per_atom": 0, "magnetic_order": "none"}, "notes_on_the_results": {"notes": ["The free electrons' plasma energy is 3.94 eV (4.5 along b, 4.4 nearly perpendicular to the bc plane and 2.7 at 4° from c). The plasmon is given for light polarised in the direction in which the crystal conducts best. That polarisation's ε₁ first rises through zero at 2.50 eV, but with an ε₂ of 8.6 that is too damped to count as a plasmon. The lowest zero that is sharp, or has little loss, is the plasmon at 11.94 eV.", "Up to 8 eV, the mean ε₂ of the transitions between bands has a local peak of 9.9 at 3.0 eV. For light polarised in the direction in which the crystal conducts best, the ε₂ of the transitions between bands is already over 1 at 0.3 eV, the lowest energy that is looked at, so no onset is given. A clear window, in which it stays under 1 just above the plasmon, is looked for only where the plasmon lies under 5 eV.", "At 633 nm, depending on the polarisation, the reflectance runs from 50 to 53%, a contrast of 3 points.", "Between 0.5 and 5 eV, a small sphere of it in water absorbs with its most prominent peak at 2.28 eV, where its cross-section for each volume is 26 μm² per μm³ and ε is −0.42 + 5.5i for the polarisation that absorbs most. By 5 eV that cross-section has risen further, to 50. The sphere's plasmon needs ε₁ near −3.5 and a small ε₂.", "From 4.83 eV to 5.82 eV, ε₁ is negative for one polarisation and positive for another, and that is the widest of several such stretches. But to count as hyperbolic it has to be larger in size than ε₂ in both, and no such range is 0.05 eV wide. Within that stretch it comes nearest at 5.60 eV, where ε is −0.51 + 8.1i at 32° from c and 0.49 + 7.8i at 34° from a."]}, "run_times": {"this_property": ["r²SCAN+rVV10 single point with independent-particle optics (10 atoms, 252 k-points, 126-point k-mesh for the optics, 177 bands, k·p interpolation between the k-points): 57 s on 16 vCPUs (AMD EPYC)."]}}